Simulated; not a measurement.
{"material": "amorphous TiO₂ on 3C-SiC", "family": "amorphous insulators on silicon, germanium and other cubic channels", "design": {"channel": "3C-SiC", "host": "Ti", "guest": null, "share": 0.4, "nitrogen": 0}, "what": "one periodic stack of amorphous TiO₂ and 3C-SiC(001), with two interfaces", "formula": "Ti28C60O76Si70", "method": "A stack is periodic, with two abrupt interfaces on 3C-SiC(001), and has no native oxide, interlayer, hydrogen or fixed charge. Both of the channel's faces end in Si. The insulator has just enough extra anions to take the electrons of the faces' cut bonds. The insulator was melted and quenched between the faces by the learned potential PET-MAD, with every mass set to 25 u, under restraints that keep the channel whole, its back bonds free of anions, the anions apart and the film unpolarised. Then r²SCAN relaxed it for up to about eight steps at one k-point, with the channel's inner planes held, and lined up the two sides by the potentials at their atoms. The insulator's edges are medians over 6 cells of the glass alone, which PET-MAD quenched and r²SCAN relaxed. They are from PBE0 with 1/ε∞ of exact exchange, in one snapshot of PET-MAD's zero-point and 300 K vibrations. The channel's edges are HSE06's at r²SCAN's lattice, with the valence edge raised as spin–orbit coupling raises r²SCAN's. The code is our DFT code, but for the channel's lattice and spin–orbit shift and the glass's ε∞, which are VASP's.", "check_against_measurements": {"summary": "This method failed its check, against internal photoemission from one group on 12 channels and photoemission from seven groups on silicon. Between channels, a change in the insulator's conduction edge over the channel's valence edge was 0.68 eV off (root mean square), where 0.5 was allowed and predicting no change gives 0.70. A change of insulator was 0.69 eV off for electrons, against 0.64, and 0.87 for holes, against 0.92. Without silica, both were about twice as far off as predicting no change. Against internal photoemission, the conduction edges of insulators other than silica lay 0.5 eV too low on silicon, on average, and 0.5 eV too high on germanium. Barriers for holes were 0.7 eV too high on average, and Al₂O₃'s and HfO₂'s on silicon 0.9 to 2.3 eV too high. Nine of the alloy channels weren't compared, SiGe among them. The channel's gap, which the barrier for electrons subtracts, is unchecked, as are the density, the permittivity and the bonds.", "properties": {}}, "caveats": ["The potential feels no long-range field, and it sets where the ions near the interface end up, and so the interface's dipole. Melting eight pairs again in r²SCAN moved their mean barriers by up to 0.7 eV, and the standard errors leave that out.", "A stack has a gap if r²SCAN gives it over 0.3 eV at its one k-point. The others are averaged in, and the mean is unsound if they are the majority.", "By our own rule, a cell is partly crystallised if its cations' strongest Bragg peak is over half a perfect crystal's. Glassy ones have 0.15 to 0.4 of it, and some lie between.", "The hybrid's gaps of these glasses can miss those of real films by about 2 eV either way. Silica's is 9.9 eV against a measured 8.9 (Afanas'ev and Stesmans, 2000)."], "this_stack": {"electron_barrier_ev": 1.421, "hole_barrier_ev": 1.017, "r2scan_gap_at_one_k_point_ev": 2.576}, "mean_of_all_stacks": {"electron_barrier_ev": 0.637, "hole_barrier_ev": 1.802, "percent_with_a_gap": 90.0}, "partly_crystallised": false, "strongest_bragg_peak_of_the_cations": 0.241, "mean_atom_of_the_channel_faces": {"bonds_to_insulator_anions": 2.05, "bonds_to_insulator_cations": 0.0, "bonds_along_the_face": 0.0, "share_with_under_four_bonds": 0.0}, "largest_force_left_ev_angstrom": 0.135, "quench_ps": 14.4, "structure_from_learned_potential": {"lattice_angstrom": [[8.708, 4.354, 0.0], [-4.354, 8.708, 0.0], [0.0, 0.0, 29.835]], "sites_fractional": [["Si", 0.9997, 0.9996, 0.436], ["Si", 0.2971, 0.0967, 0.436], ["Si", 0.2219, 0.4032, 0.4459], ["Si", 0.5098, 0.505, 0.4343], ["Si", 0.4288, 0.8181, 0.442], ["Si", 0.7146, 0.9039, 0.4345], ["Si", 0.5853, 0.1952, 0.4347], ["Si", 0.8675, 0.2934, 0.4376], ["Si", 0.7851, 0.5935, 0.4331], ["Si", 0.0616, 0.6966, 0.4428], ["C", 0.2461, 0.2537, 0.4042], ["C", 0.3527, 0.9489, 0.4013], ["C", 0.4514, 0.6588, 0.4031], ["C", 0.5455, 0.3499, 0.3996], ["C", 0.6495, 0.0499, 0.3995], ["C", 0.7506, 0.7499, 0.3989], ["C", 0.8406, 0.444, 0.3993], ["C", 0.9464, 0.1516, 0.4022], ["C", 0.0477, 0.8464, 0.4018], ["C", 0.1469, 0.5496, 0.4091], ["Si", 0.0974, 0.2031, 0.366], ["Si", 0.2008, 0.8964, 0.3657], ["Si", 0.2979, 0.6036, 0.3678], ["Si", 0.3956, 0.3004, 0.3646], ["Si", 0.4998, 0.9993, 0.3639], ["Si", 0.599, 0.7023, 0.364], ["Si", 0.6953, 0.3975, 0.3629], ["Si", 0.7992, 0.1003, 0.364], ["Si", 0.9004, 0.7992, 0.3637], ["Si", 0.9985, 0.4967, 0.3668], ["C", 0.15, 0.05, 0.3284], ["C", 0.45, 0.15, 0.3284], ["C", 0.35, 0.45, 0.3284], ["C", 0.65, 0.55, 0.3284], ["C", 0.55, 0.85, 0.3284], ["C", 0.85, 0.95, 0.3284], ["C", 0.75, 0.25, 0.3284], ["C", 0.05, 0.35, 0.3284], ["C", 0.95, 0.65, 0.3284], ["C", 0.25, 0.75, 0.3284], ["Si", 0.0, 0.0, 0.2919], ["Si", 0.3, 0.1, 0.2919], ["Si", 0.2, 0.4, 0.2919], ["Si", 0.5, 0.5, 0.2919], ["Si", 0.4, 0.8, 0.2919], ["Si", 0.7, 0.9, 0.2919], ["Si", 0.6, 0.2, 0.2919], ["Si", 0.9, 0.3, 0.2919], ["Si", 0.8, 0.6, 0.2919], ["Si", 0.1, 0.7, 0.2919], ["C", 0.25, 0.25, 0.2554], ["C", 0.35, 0.95, 0.2554], ["C", 0.45, 0.65, 0.2554], ["C", 0.55, 0.35, 0.2554], ["C", 0.65, 0.05, 0.2554], ["C", 0.75, 0.75, 0.2554], ["C", 0.85, 0.45, 0.2554], ["C", 0.95, 0.15, 0.2554], ["C", 0.05, 0.85, 0.2554], ["C", 0.15, 0.55, 0.2554], ["Si", 0.1, 0.2, 0.2189], ["Si", 0.2, 0.9, 0.2189], ["Si", 0.3, 0.6, 0.2189], ["Si", 0.4, 0.3, 0.2189], ["Si", 0.5, 1.0, 0.2189], ["Si", 0.6, 0.7, 0.2189], ["Si", 0.7, 0.4, 0.2189], ["Si", 0.8, 0.1, 0.2189], ["Si", 0.9, 0.8, 0.2189], ["Si", 1.0, 0.5, 0.2189], ["C", 0.15, 0.05, 0.1824], ["C", 0.45, 0.15, 0.1824], ["C", 0.35, 0.45, 0.1824], ["C", 0.65, 0.55, 0.1824], ["C", 0.55, 0.85, 0.1824], ["C", 0.85, 0.95, 0.1824], ["C", 0.75, 0.25, 0.1824], ["C", 0.05, 0.35, 0.1824], ["C", 0.95, 0.65, 0.1824], ["C", 0.25, 0.75, 0.1824], ["Si", 0.0, 0.0, 0.1459], ["Si", 0.3, 0.1, 0.1459], ["Si", 0.2, 0.4, 0.1459], ["Si", 0.5, 0.5, 0.1459], ["Si", 0.4, 0.8, 0.1459], ["Si", 0.7, 0.9, 0.1459], ["Si", 0.6, 0.2, 0.1459], ["Si", 0.9, 0.3, 0.1459], ["Si", 0.8, 0.6, 0.1459], ["Si", 0.1, 0.7, 0.1459], ["C", 0.25, 0.25, 0.1095], ["C", 0.35, 0.95, 0.1095], ["C", 0.45, 0.65, 0.1095], ["C", 0.55, 0.35, 0.1095], ["C", 0.65, 0.05, 0.1095], ["C", 0.75, 0.75, 0.1095], ["C", 0.85, 0.45, 0.1095], ["C", 0.95, 0.15, 0.1095], ["C", 0.05, 0.85, 0.1095], ["C", 0.15, 0.55, 0.1095], ["Si", 0.1045, 0.2006, 0.0727], ["Si", 0.2017, 0.9008, 0.0737], ["Si", 0.2988, 0.598, 0.0731], ["Si", 0.3945, 0.3009, 0.0724], ["Si", 0.501, 0.9998, 0.0734], ["Si", 0.6053, 0.7001, 0.0718], ["Si", 0.701, 0.4002, 0.0739], ["Si", 0.7993, 0.0996, 0.0745], ["Si", 0.8956, 0.799, 0.0724], ["Si", 0.9997, 0.4993, 0.0737], ["C", 0.1565, 0.05, 0.0349], ["C", 0.447, 0.1501, 0.0376], ["C", 0.3425, 0.4488, 0.0336], ["C", 0.6544, 0.5478, 0.0351], ["C", 0.5566, 0.852, 0.0346], ["C", 0.8475, 0.9528, 0.0368], ["C", 0.7494, 0.2484, 0.0392], ["C", 0.0519, 0.3499, 0.0375], ["C", 0.9462, 0.6477, 0.0361], ["C", 0.2515, 0.7509, 0.0383], ["Si", 0.0005, 0.9984, 0.0025], ["Si", 0.3157, 0.0768, 0.9989], ["Si", 0.1789, 0.424, 0.9958], ["Si", 0.4993, 0.4997, 0.0013], ["Si", 0.4058, 0.7856, 0.0029], ["Si", 0.6955, 0.936, 0.9975], ["Si", 0.5942, 0.2164, 0.004], ["Si", 0.9051, 0.2816, 0.0044], ["Si", 0.813, 0.5645, 0.9976], ["Si", 0.0964, 0.7117, 0.0036], ["O", 0.6141, 0.352, 0.8532], ["Ti", 0.3942, 0.951, 0.5945], ["O", 0.1439, 0.5785, 0.9752], ["O", 0.9754, 0.8183, 0.8848], ["Ti", 0.6222, 0.4412, 0.6637], ["O", 0.0489, 0.8543, 0.977], ["O", 0.0345, 0.4232, 0.6575], ["O", 0.5398, 0.0683, 0.6053], ["O", 0.4422, 0.1448, 0.461], ["O", 0.6365, 0.9027, 0.6779], ["O", 0.6483, 0.549, 0.4621], ["O", 0.5529, 0.2025, 0.6928], ["O", 0.7636, 0.1163, 0.5466], ["O", 0.6682, 0.7405, 0.8721], ["Ti", 0.8838, 0.0452, 0.5842], ["O", 0.3909, 0.3785, 0.7805], ["O", 0.3222, 0.1496, 0.9506], ["O", 0.9789, 0.2039, 0.7181], ["Ti", 0.0652, 0.9081, 0.8399], ["O", 0.0301, 0.7574, 0.7984], ["O", 0.1013, 0.7604, 0.4908], ["Ti", 0.0992, 0.5601, 0.6969], ["O", 0.2333, 0.9134, 0.8012], ["O", 0.2593, 0.9135, 0.707], ["Ti", 0.3346, 0.0123, 0.9045], ["O", 0.0732, 0.5386, 0.5643], ["O", 0.5394, 0.8599, 0.8022], ["O", 0.8026, 0.6321, 0.9491], ["O", 0.5062, 0.7959, 0.5988], ["O", 0.2415, 0.8018, 0.5758], ["O", 0.8569, 0.4139, 0.9765], ["Ti", 0.4074, 0.9888, 0.8106], ["O", 0.7602, 0.7109, 0.7549], ["O", 0.9505, 0.1405, 0.9763], ["Ti", 0.4137, 0.2589, 0.7327], ["O", 0.5488, 0.356, 0.976], ["O", 0.2765, 0.2875, 0.5822], ["O", 0.9169, 0.6328, 0.4626], ["O", 0.3575, 0.9212, 0.9734], ["Ti", 0.2223, 0.6158, 0.5912], ["O", 0.5933, 0.3502, 0.6127], ["O", 0.8562, 0.9511, 0.462], ["O", 0.8004, 0.4111, 0.5508], ["Ti", 0.6713, 0.2811, 0.5614], ["Ti", 0.151, 0.0659, 0.6916], ["O", 0.6803, 0.6129, 0.6472], ["Ti", 0.1933, 0.8872, 0.5235], ["Ti", 0.3557, 0.3787, 0.5358], ["O", 0.2367, 0.6268, 0.7415], ["Ti", 0.9267, 0.2801, 0.6666], ["O", 0.7945, 0.1569, 0.633], ["O", 0.4686, 0.4467, 0.7034], ["O", 0.0515, 0.9952, 0.5542], ["O", 0.1502, 0.0419, 0.4634], ["Ti", 0.1338, 0.26, 0.8944], ["O", 0.3704, 0.841, 0.8798], ["O", 0.7748, 0.375, 0.6873], ["Ti", 0.8885, 0.0988, 0.764], ["O", 0.9984, 0.4913, 0.7471], ["O", 0.5816, 0.8576, 0.4633], ["O", 0.0211, 0.7237, 0.7052], ["O", 0.8067, 0.8824, 0.6012], ["O", 0.7403, 0.007, 0.7487], ["O", 0.2292, 0.6042, 0.6498], ["O", 0.0433, 0.1115, 0.6396], ["O", 0.4337, 0.0938, 0.8627], ["O", 0.1524, 0.3365, 0.9512], ["O", 0.4743, 0.5926, 0.8079], ["O", 0.4433, 0.1065, 0.768], ["Ti", 0.1692, 0.1366, 0.5871], ["O", 0.9615, 0.3008, 0.876], ["O", 0.3089, 0.0389, 0.5469], ["O", 0.7482, 0.8825, 0.9501], ["O", 0.5268, 0.3108, 0.5255], ["O", 0.4977, 0.7215, 0.7266], ["Ti", 0.6642, 0.7853, 0.6281], ["O", 0.1912, 0.359, 0.4985], ["Ti", 0.1479, 0.8211, 0.7436], ["O", 0.8177, 0.2543, 0.7924], ["O", 0.4549, 0.6461, 0.976], ["O", 0.7236, 0.241, 0.4617], ["O", 0.4407, 0.5544, 0.8868], ["O", 0.342, 0.8264, 0.4869], ["O", 0.0073, 0.2444, 0.5719], ["Ti", 0.4415, 0.4163, 0.8435], ["O", 0.2745, 0.0345, 0.6323], ["O", 0.2515, 0.2141, 0.709], ["O", 0.1595, 0.054, 0.8841], ["O", 0.845, 0.5301, 0.8268], ["Ti", 0.4134, 0.5727, 0.7477], ["O", 0.9512, 0.0288, 0.8193], ["O", 0.3769, 0.4621, 0.4645], ["O", 0.9606, 0.3456, 0.4772], ["Ti", 0.8111, 0.766, 0.9081], ["Ti", 0.4923, 0.7082, 0.8575], ["Ti", 0.6369, 0.838, 0.7456], ["O", 0.0347, 0.976, 0.7359], ["Ti", 0.8054, 0.3543, 0.8413], ["O", 0.3694, 0.542, 0.5613], ["O", 0.2692, 0.3358, 0.8639], ["Ti", 0.9829, 0.3946, 0.538], ["O", 0.6342, 0.0806, 0.976], ["Ti", 0.6336, 0.0867, 0.6566], ["Ti", 0.9125, 0.6202, 0.7778]]}, "structure_after_r2scan": {"lattice_angstrom": [[8.708, 4.354, 0.0], [-4.354, 8.708, 0.0], [0.0, 0.0, 29.835]], "sites_fractional": [["Si", 0.0028, 0.9992, 0.4356], ["Si", 0.3004, 0.0969, 0.4357], ["Si", 0.2018, 0.3928, 0.4465], ["Si", 0.5059, 0.5037, 0.4346], ["Si", 0.4308, 0.8147, 0.4413], ["Si", 0.716, 0.9043, 0.4341], ["Si", 0.594, 0.199, 0.436], ["Si", 0.883, 0.2974, 0.4344], ["Si", 0.7852, 0.5945, 0.4331], ["Si", 0.0635, 0.6973, 0.4427], ["C", 0.2458, 0.2516, 0.4038], ["C", 0.3541, 0.9478, 0.4016], ["C", 0.4518, 0.6575, 0.4028], ["C", 0.5479, 0.3498, 0.4002], ["C", 0.652, 0.0519, 0.4], ["C", 0.7512, 0.7505, 0.3988], ["C", 0.8418, 0.4467, 0.3986], ["C", 0.95, 0.1498, 0.4009], ["C", 0.0492, 0.8464, 0.4017], ["C", 0.1472, 0.5499, 0.4089], ["Si", 0.0997, 0.2015, 0.3653], ["Si", 0.2018, 0.8964, 0.3658], ["Si", 0.2975, 0.6026, 0.3681], ["Si", 0.3964, 0.3004, 0.3654], ["Si", 0.5013, 0.0001, 0.3644], ["Si", 0.5993, 0.7022, 0.3641], ["Si", 0.696, 0.398, 0.3631], ["Si", 0.8005, 0.1005, 0.364], ["Si", 0.9012, 0.7993, 0.3638], ["Si", 0.9995, 0.4991, 0.3665], ["C", 0.15, 0.05, 0.3284], ["C", 0.45, 0.15, 0.3284], ["C", 0.35, 0.45, 0.3284], ["C", 0.65, 0.55, 0.3284], ["C", 0.55, 0.85, 0.3284], ["C", 0.85, 0.95, 0.3284], ["C", 0.75, 0.25, 0.3284], ["C", 0.05, 0.35, 0.3284], ["C", 0.95, 0.65, 0.3284], ["C", 0.25, 0.75, 0.3284], ["Si", 0.0, 0.0, 0.2919], ["Si", 0.3, 0.1, 0.2919], ["Si", 0.2, 0.4, 0.2919], ["Si", 0.5, 0.5, 0.2919], ["Si", 0.4, 0.8, 0.2919], ["Si", 0.7, 0.9, 0.2919], ["Si", 0.6, 0.2, 0.2919], ["Si", 0.9, 0.3, 0.2919], ["Si", 0.8, 0.6, 0.2919], ["Si", 0.1, 0.7, 0.2919], ["C", 0.25, 0.25, 0.2554], ["C", 0.35, 0.95, 0.2554], ["C", 0.45, 0.65, 0.2554], ["C", 0.55, 0.35, 0.2554], ["C", 0.65, 0.05, 0.2554], ["C", 0.75, 0.75, 0.2554], ["C", 0.85, 0.45, 0.2554], ["C", 0.95, 0.15, 0.2554], ["C", 0.05, 0.85, 0.2554], ["C", 0.15, 0.55, 0.2554], ["Si", 0.1, 0.2, 0.2189], ["Si", 0.2, 0.9, 0.2189], ["Si", 0.3, 0.6, 0.2189], ["Si", 0.4, 0.3, 0.2189], ["Si", 0.5, 1.0, 0.2189], ["Si", 0.6, 0.7, 0.2189], ["Si", 0.7, 0.4, 0.2189], ["Si", 0.8, 0.1, 0.2189], ["Si", 0.9, 0.8, 0.2189], ["Si", 1.0, 0.5, 0.2189], ["C", 0.15, 0.05, 0.1824], ["C", 0.45, 0.15, 0.1824], ["C", 0.35, 0.45, 0.1824], ["C", 0.65, 0.55, 0.1824], ["C", 0.55, 0.85, 0.1824], ["C", 0.85, 0.95, 0.1824], ["C", 0.75, 0.25, 0.1824], ["C", 0.05, 0.35, 0.1824], ["C", 0.95, 0.65, 0.1824], ["C", 0.25, 0.75, 0.1824], ["Si", 0.0, 0.0, 0.1459], ["Si", 0.3, 0.1, 0.1459], ["Si", 0.2, 0.4, 0.1459], ["Si", 0.5, 0.5, 0.1459], ["Si", 0.4, 0.8, 0.1459], ["Si", 0.7, 0.9, 0.1459], ["Si", 0.6, 0.2, 0.1459], ["Si", 0.9, 0.3, 0.1459], ["Si", 0.8, 0.6, 0.1459], ["Si", 0.1, 0.7, 0.1459], ["C", 0.25, 0.25, 0.1095], ["C", 0.35, 0.95, 0.1095], ["C", 0.45, 0.65, 0.1095], ["C", 0.55, 0.35, 0.1095], ["C", 0.65, 0.05, 0.1095], ["C", 0.75, 0.75, 0.1095], ["C", 0.85, 0.45, 0.1095], ["C", 0.95, 0.15, 0.1095], ["C", 0.05, 0.85, 0.1095], ["C", 0.15, 0.55, 0.1095], ["Si", 0.1045, 0.201, 0.0724], ["Si", 0.2017, 0.9005, 0.0738], ["Si", 0.2989, 0.5981, 0.0732], ["Si", 0.3946, 0.3009, 0.072], ["Si", 0.5009, 0.9998, 0.0728], ["Si", 0.606, 0.6992, 0.0719], ["Si", 0.7014, 0.3998, 0.0735], ["Si", 0.7995, 0.0998, 0.0743], ["Si", 0.8958, 0.7992, 0.0723], ["Si", 0.0, 0.4996, 0.0731], ["C", 0.1556, 0.049, 0.0352], ["C", 0.4444, 0.1501, 0.036], ["C", 0.3441, 0.4503, 0.0338], ["C", 0.6548, 0.5472, 0.0349], ["C", 0.559, 0.8508, 0.0347], ["C", 0.8484, 0.9531, 0.0367], ["C", 0.75, 0.2481, 0.0387], ["C", 0.0539, 0.3502, 0.0364], ["C", 0.9459, 0.649, 0.0356], ["C", 0.2519, 0.7508, 0.0384], ["Si", 0.0006, 0.9989, 0.0023], ["Si", 0.3097, 0.0755, 0.998], ["Si", 0.1841, 0.4266, 0.9955], ["Si", 0.5005, 0.4981, 0.001], ["Si", 0.408, 0.7833, 0.0043], ["Si", 0.6987, 0.9352, 0.9972], ["Si", 0.595, 0.2141, 0.0037], ["Si", 0.9057, 0.2834, 0.0038], ["Si", 0.8119, 0.5659, 0.9971], ["Si", 0.097, 0.7127, 0.0033], ["O", 0.6497, 0.3269, 0.8555], ["Ti", 0.42, 0.9313, 0.5962], ["O", 0.1439, 0.5799, 0.975], ["O", 0.9605, 0.8001, 0.8783], ["Ti", 0.6471, 0.4252, 0.6586], ["O", 0.0518, 0.8559, 0.9764], ["O", 0.0547, 0.4314, 0.66], ["O", 0.584, 0.0014, 0.6172], ["O", 0.4465, 0.1455, 0.4602], ["O", 0.6683, 0.8495, 0.6801], ["O", 0.647, 0.5497, 0.4611], ["O", 0.5782, 0.1736, 0.6904], ["O", 0.7775, 0.1151, 0.5474], ["O", 0.637, 0.7426, 0.8782], ["Ti", 0.8921, 0.0241, 0.5831], ["O", 0.4573, 0.3752, 0.7821], ["O", 0.2918, 0.127, 0.9466], ["O", 0.0109, 0.2129, 0.7218], ["Ti", 0.0877, 0.8835, 0.8414], ["O", 0.1034, 0.7294, 0.8016], ["O", 0.1022, 0.7613, 0.4912], ["Ti", 0.1522, 0.5599, 0.6959], ["O", 0.2807, 0.9052, 0.8018], ["O", 0.3252, 0.9166, 0.7118], ["Ti", 0.3338, 0.9646, 0.9066], ["O", 0.1139, 0.5251, 0.5642], ["O", 0.5943, 0.8676, 0.7915], ["O", 0.7914, 0.6329, 0.9486], ["O", 0.5024, 0.7582, 0.5997], ["O", 0.2516, 0.789, 0.5767], ["O", 0.8596, 0.4164, 0.9757], ["Ti", 0.4547, 0.9758, 0.8092], ["O", 0.8521, 0.7303, 0.7619], ["O", 0.9541, 0.1424, 0.9761], ["Ti", 0.4606, 0.2491, 0.7324], ["O", 0.5487, 0.3535, 0.9762], ["O", 0.3117, 0.2735, 0.5795], ["O", 0.9179, 0.6341, 0.4621], ["O", 0.3636, 0.9192, 0.9746], ["Ti", 0.2662, 0.6027, 0.5901], ["O", 0.6402, 0.3299, 0.606], ["O", 0.8583, 0.9514, 0.4613], ["O", 0.8417, 0.413, 0.5374], ["Ti", 0.7077, 0.2918, 0.5509], ["Ti", 0.2056, 0.0632, 0.6921], ["O", 0.7011, 0.5945, 0.6392], ["Ti", 0.2061, 0.8764, 0.5248], ["Ti", 0.3823, 0.3691, 0.5311], ["O", 0.3006, 0.6318, 0.7382], ["Ti", 0.9644, 0.2778, 0.668], ["O", 0.8418, 0.1135, 0.6385], ["O", 0.501, 0.4277, 0.7025], ["O", 0.0702, 0.9896, 0.5585], ["O", 0.1535, 0.0412, 0.4633], ["Ti", 0.1719, 0.2346, 0.8985], ["O", 0.323, 0.7819, 0.8937], ["O", 0.7951, 0.3573, 0.6835], ["Ti", 0.9275, 0.0864, 0.7592], ["O", 0.0575, 0.4933, 0.7487], ["O", 0.5824, 0.8585, 0.4625], ["O", 0.0904, 0.7271, 0.6997], ["O", 0.8185, 0.8577, 0.5934], ["O", 0.7825, 0.0089, 0.7303], ["O", 0.282, 0.5725, 0.6477], ["O", 0.0988, 0.1379, 0.6441], ["O", 0.4673, 0.0167, 0.8704], ["O", 0.1799, 0.346, 0.9489], ["O", 0.4578, 0.5886, 0.8201], ["O", 0.4854, 0.1224, 0.7771], ["Ti", 0.1966, 0.1311, 0.588], ["O", 0.9996, 0.2695, 0.877], ["O", 0.3336, 0.0215, 0.5486], ["O", 0.7615, 0.8879, 0.9498], ["O", 0.5535, 0.3102, 0.5177], ["O", 0.6016, 0.6541, 0.7373], ["Ti", 0.6721, 0.7695, 0.6231], ["O", 0.2076, 0.3395, 0.5008], ["Ti", 0.2082, 0.8189, 0.7445], ["O", 0.8496, 0.2248, 0.7944], ["O", 0.4562, 0.6461, 0.9759], ["O", 0.7422, 0.2445, 0.4607], ["O", 0.4666, 0.4991, 0.8985], ["O", 0.3463, 0.812, 0.4868], ["O", 0.0337, 0.2408, 0.571], ["Ti", 0.4752, 0.3865, 0.8473], ["O", 0.3014, 0.0168, 0.6337], ["O", 0.29, 0.2142, 0.7137], ["O", 0.1732, 0.0266, 0.8806], ["O", 0.8847, 0.5004, 0.8294], ["Ti", 0.4621, 0.5518, 0.7535], ["O", 0.9803, 0.9915, 0.8115], ["O", 0.3708, 0.4579, 0.4634], ["O", 0.0084, 0.3518, 0.4655], ["Ti", 0.7976, 0.7646, 0.9068], ["Ti", 0.4668, 0.6656, 0.8753], ["Ti", 0.7007, 0.8135, 0.7444], ["O", 0.0863, 0.9722, 0.7319], ["Ti", 0.8432, 0.3252, 0.8436], ["O", 0.4056, 0.5305, 0.5565], ["O", 0.3111, 0.2913, 0.8635], ["Ti", 0.0284, 0.3856, 0.535], ["O", 0.6341, 0.0782, 0.9757], ["Ti", 0.6886, 0.0462, 0.6685], ["Ti", 0.9711, 0.6028, 0.7856]]}, "definitions": "The barrier for holes is the channel's valence edge less the insulator's, and that for electrons is the insulator's conduction edge less the channel's. By our own rule, the glass's valence edge passes over one filled level for every 20 anions, which in oxides usually puts it 0.2 to 0.7 eV under the highest, and with nitrogen can put it further. Its conduction edge passes over up to as many empty levels that are spread over fewer than ten atoms.", "run_times": ["r²SCAN and HSE06 on the channel's crystal in our DFT code (8 atoms): 9 s on 16 vCPUs (AMD EPYC).", "melt, quench and vibrations of the glass with PET-MAD, 6 runs (105 atoms): 1,273 to 3,228 s each on 4 vCPUs (AMD EPYC, Intel Xeon).", "r²SCAN relaxation of the glass in our DFT code, 6 runs (105 atoms): 143 to 1,404 s each on 16 vCPUs (AMD EPYC, Intel Xeon).", "levels of the glass in our DFT code, once with HSE06 and twice with dielectric-dependent PBE0, 6 runs (105 atoms): 282 to 732 s each on 16 vCPUs (AMD EPYC).", "melt and quench of the insulator on the channel with PET-MAD, 10 runs (234 atoms): 1,028 to 2,105 s each on 16 vCPUs (AMD EPYC, Intel Xeon).", "r²SCAN relaxation of the stack in our DFT code, 10 runs (234 atoms): 140 to 451 s each on 16 vCPUs (Intel Xeon)."]}